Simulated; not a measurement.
{"formula": "VCr3As4", "space_group": "P2/m", "property": "magnetic moments under pressure", "method": {"name": "r²SCAN, from cells of slightly less and more volume with the shape and atoms relaxed, at 0 K", "program": "dft", "known_error": "In our tests of r²SCAN on three strongly magnetic metals, the net moment's fall with pressure was within 12% of the measured one in two of them, but three times too small in YFe₂, and in 29 crystals whose d ln m/d ln V was 1 or more, another meta-GGA found no magnetic order in half, and typically differed by a factor of two in the rest."}, "notes": ["r²SCAN can give V, Cr or Mn moments that are too large, or that the real metal lacks, and may then make it far too soft. In one test, on ten metals in which a third or more of the atoms were of those elements and had at least 1 μB, three bulk moduli were 24 to 43% below the measured ones, and the rest within 18%.", "The remaining notes are on the crystal's structure and ground state.", "r²SCAN puts the magnetic metals Cr, Fe and Co too low in energy beside many of their compounds, so one that has been made can seem unstable, most of all where that element is among its competing phases.", "r²SCAN can give a metal moments that are too large, or that the real one lacks, and can choose the wrong order.", "r²SCAN's large moments on Cr made several metals' volumes over 5% too large in our tests."], "caution": "Some of these results are doubtful; see the notes after them.", "values": {"log_moment_slope_with_log_volume": 0.85, "hydrostatic_bulk_modulus_GPa": 105}, "structure": {"cell": {"a": 5.512, "b": 3.714, "c": 6.545, "beta": 90.02}, "sites": [["V", "1a", 0, 0, 0], ["Cr", "1d", 0.5, 0, 0], ["Cr", "1f", 0, 0.5, 0.5], ["Cr", "1h", 0.5, 0.5, 0.5], ["As", "2m", 0.2522, 0, 0.6671], ["As", "2n", 0.2566, 0.5, 0.1703]], "relaxed_in": "r²SCAN", "starting_structure": "a calculated one from the Materials Project"}, "ground_state": {"method": "r²SCAN", "program": "dft", "energy_above_hull_meV_per_atom": 13, "magnetic_order": "ferrimagnetic"}, "notes_on_the_results": {"notes": ["With 2% less and more volume (steps of 0.02 in ln V), and the shape and atoms relaxed, in the same magnetic order, the pressure changes by +2.19 and −2.00 GPa, which is a bulk modulus of 105 GPa. Each 1% of volume changes a by 0.38%, b by 0.34% and c by 0.28%, and the angles too.", "The integral of the spin density's size, which is 1.49 μB per atom, changes by −1.71% when squeezed and by +1.70% when stretched, so d ln m/d ln V is 0.85. The net moment changes by −0.005 and +0.003 μB per formula unit.", "Its elastic constants didn't settle whether the structure is mechanically stable, and these results are for it with its symmetry kept.", "The remaining notes are on the crystal's structure and ground state.", "The crystal's relaxation began in space group Pm with 8 atoms in the primitive cell, and ended within 0.03 Å of the higher symmetry of space group P2/m."]}, "run_times": {"this_property": ["r²SCAN relaxation in a fixed cell, 9 runs (8 atoms, 640 k-points, spin-polarised): from 39 s (2 steps) to 58 s (3 steps) on 16 vCPUs (AMD EPYC), summing to 7.1 min."]}}